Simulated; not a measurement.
{"material": "amorphous SiO₂/largely crystalline HfO₂ with an oxide layer of 75% Gd and 25% Ra", "family": "dipole layers between amorphous silica and largely crystalline hafnia", "design": {"dopant": "Gd", "codopant": "Ra", "share": 25}, "added_cations_1e14_per_cm2": {"Gd": 5.44, "Ra": 1.81}, "method": "Learned potentials made this structure. NEP89 quenched the two films, and PET-MAD relaxed them, and then, with every mass set to 25 u, melted the middle of the stack at 5000 K, held it at 3200 K for 4.5 ps, cooled it to 1400 K in 9 ps and then to 100 K, and relaxed it. r²SCAN in VASP at 420 eV (PAW, Γ point, dipole correction) then relaxed it for up to 12 steps, towards 0.12 eV/Å. Atoms tagged 0 stayed where the potentials put them, and those tagged 2 moved as one body. A threshold shift is the vacuum step of a blank, which is the same stack with a layer of HfO₂, less this stack's. The learned potential is poor for open 4f shells, so it melted Y in place of Gd, and only the DFT relaxation tells the two apart. There Gd is trivalent, with its 4f electrons held in the core, so their levels are left out of the gap. Our DFT code has no PAW file of Eu, Gd or Yb with 4f in the core, so VASP calculated these cells. The undoped ones are our DFT code's.", "check_against_measurements": "This method missed its check: for six elements, differences between mean shifts were 0.32 V off, where 0.25 was allowed and predicting no change gives 0.44. That supports a large change's direction, and not its size. The other quantities are unchecked. Measured with Gd alone, in other stacks: about −0.35 V from a cap of unknown dose, though +0.11 V without the gate's silicon overlayer (Caraveo-Frescas et al., Applied Physics Letters, 2012). No measured shift was compared for Ra.", "limits": "There is no silicon channel, gate metal or fixed charge, and the layer was put at the interface by hand. The potentials have no explicit long-range electrostatics. PET-MAD's energies favour large dipoles more than r²SCAN's do, so it probably exaggerates differences between layers. The slab's free faces can set its gap. The melt's height is fixed by an assumed volume for each oxide, which the added thickness mostly repeats.", "note": "This is one small glass. Its step scatters from glass to glass by 0.6 to 1.2 V, depending on the layer, so only the mean of many is a prediction. A state's shares are of its weight inside VASP's PAW spheres, and another division would give other shares.", "zero_of_the_shifts": "The blank only adds HfO₂ to HfO₂, which should shift nothing, yet its vacuum step lies 0.26 ± 0.05 V from that of the stack with no layer, for an unknown cause. So the zero of these shifts is unsure by about that much, and those from the blank were mostly more negative than the measured ones.", "threshold_shift_of_all_cells_V": {"mean": -0.665, "standard_error": 0.073, "cells": 128, "mean_from_the_stack_with_no_layer": -0.4}, "r2SCAN": {"vacuum_step_hafnia_less_silica_eV": -1.678, "slab_gap_eV": 3.785, "highest_filled_state_shares": {"O": 0.96, "Si": 0.01, "Hf": 0.0, "Gd": 0.02, "Ra": 0.0}, "lowest_empty_state_shares": {"O": 0.21, "Si": 0.0, "Hf": 0.75, "Gd": 0.02, "Ra": 0.01}, "threshold_shift_V": -0.266, "largest_force_left_eV_per_angstrom": 0.109, "dopants": {"Gd": {"effective_coordination_number": 5.26, "oxygen_bond_angstrom": 2.267, "share_of_its_oxygens_on_Si": 0.46, "share_of_its_oxygens_on_Hf": 0.62}, "Ra": {"effective_coordination_number": 5.53, "oxygen_bond_angstrom": 2.838, "share_of_its_oxygens_on_Si": 0.21, "share_of_its_oxygens_on_Hf": 0.86}}, "Si_O_Si_bridges": 41, "oxygens_on_one_Si": 14, "O_O_bonds": 0}, "structure_from_the_learned_potentials": {"cell_angstrom": [10.5, 10.5, 30.0], "elements": "O O O O O Si Si O Si Si Si Si O O O O O O Si O O O Si O Si Si O Si Si O O O O O O Si O O O O Si O O O O Si Si Si O O O Si Si Si O O O O O O O Si O O O Si O O Si Si O O Hf Hf O Hf Hf O Hf O O O O O Hf O O O O Hf O O Hf Hf Hf Hf Hf O Hf O O Hf Hf O O O O O O O O Hf O O Hf O Hf O O O O O Hf O O Hf O O O O O Hf O O O O Hf O Hf O O O Hf O O Gd O O O Gd Ra O Gd Ra O O O O Gd O Gd O Gd", "tags": "1110001010101101001111000100110001011100111010110101001111011100011100002121211222111211111221211111222121112222222222212111111221222111211212221111111111111111111", "positions_angstrom": [[7.304, 0.846, 9.869], [1.088, 8.042, 9.682], [8.554, 8.095, 12.742], [3.056, 2.138, 5.518], [9.836, 2.84, 7.81], [6.588, 8.017, 8.767], [8.829, 6.626, 12.163], [6.633, 6.939, 7.563], [2.696, 8.25, 9.519], [5.746, 5.693, 7.075], [4.574, 3.767, 11.308], [9.728, 3.36, 6.256], [9.204, 9.805, 10.795], [9.647, 10.212, 13.456], [7.892, 8.933, 8.613], [3.634, 9.658, 13.238], [4.562, 0.267, 6.685], [6.863, 2.815, 7.751], [5.979, 6.565, 11.558], [0.346, 3.687, 11.318], [6.528, 8.756, 15.85], [6.381, 7.318, 10.196], [1.737, 2.535, 6.351], [1.404, 1.349, 7.428], [3.181, 6.99, 6.931], [0.48, 6.592, 10.031], [0.522, 5.616, 8.76], [4.098, 9.515, 7.552], [8.6, 9.654, 12.31], [9.664, 9.407, 17.143], [2.936, 9.624, 8.703], [5.341, 8.984, 8.441], [10.031, 4.957, 6.381], [0.94, 1.541, 12.723], [1.696, 6.51, 6.53], [0.076, 2.063, 11.361], [3.423, 8.332, 10.939], [2.715, 7.232, 13.275], [3.284, 7.019, 8.565], [5.412, 4.876, 8.436], [3.072, 10.09, 14.696], [0.572, 1.53, 9.946], [4.976, 5.314, 11.333], [1.871, 3.975, 7.12], [2.972, 3.701, 11.041], [6.883, 3.196, 6.156], [1.709, 4.504, 11.663], [0.241, 0.71, 14.025], [3.531, 8.483, 6.429], [1.416, 10.347, 14.755], [0.426, 2.668, 5.396], [3.729, 8.177, 12.522], [5.512, 3.273, 8.551], [0.095, 1.511, 8.383], [9.51, 6.641, 10.689], [9.709, 5.883, 13.266], [1.542, 5.974, 11.099], [9.075, 2.102, 11.888], [6.562, 4.777, 6.026], [3.298, 8.945, 15.824], [7.17, 10.293, 12.475], [8.399, 10.286, 9.402], [9.449, 0.382, 8.285], [4.343, 6.039, 6.351], [8.344, 2.953, 5.548], [6.582, 10.348, 16.125], [5.439, 2.963, 10.15], [5.263, 7.586, 12.586], [0.892, 5.282, 7.221], [4.426, 1.811, 6.309], [4.299, 2.592, 7.732], [5.72, 2.302, 5.461], [7.451, 1.711, 24.174], [2.301, 0.314, 19.7], [2.198, 0.567, 24.594], [1.069, 9.013, 17.121], [3.95, 1.717, 24.174], [7.257, 1.087, 19.542], [0.298, 8.251, 20.398], [2.195, 5.821, 24.602], [0.447, 2.97, 22.595], [9.198, 8.26, 24.543], [5.938, 6.59, 20.479], [4.179, 1.068, 19.382], [5.77, 10.364, 19.303], [5.702, 0.567, 24.597], [0.736, 7.595, 15.812], [1.776, 2.003, 20.438], [2.3, 9.198, 20.921], [8.899, 0.012, 18.699], [0.62, 4.158, 18.584], [0.445, 5.496, 22.787], [3.945, 6.971, 24.171], [0.15, 3.158, 16.775], [9.198, 9.628, 23.065], [4.818, 8.099, 16.922], [7.56, 7.863, 20.514], [6.002, 6.406, 16.991], [4.758, 4.915, 16.597], [7.347, 8.978, 18.827], [9.195, 5.819, 24.604], [0.447, 1.714, 24.175], [5.699, 9.632, 23.069], [4.358, 8.498, 18.825], [5.697, 5.823, 24.601], [1.156, 7.645, 18.602], [3.868, 4.732, 14.868], [5.311, 10.398, 17.218], [7.45, 0.246, 22.776], [5.697, 3.009, 24.549], [9.198, 3.005, 24.557], [2.197, 9.634, 23.065], [2.194, 8.262, 24.537], [0.447, 8.222, 22.584], [7.448, 6.968, 24.174], [0.447, 0.249, 22.779], [9.197, 4.378, 23.082], [7.457, 2.968, 22.595], [5.694, 8.263, 24.543], [2.737, 6.296, 20.46], [3.948, 8.223, 22.585], [0.142, 4.686, 15.571], [0.111, 3.0, 20.149], [9.25, 6.959, 20.075], [8.569, 3.501, 16.886], [7.395, 2.452, 15.642], [0.379, 9.988, 19.325], [7.452, 8.218, 22.587], [3.947, 5.495, 22.788], [9.8, 1.884, 18.73], [3.951, 0.249, 22.781], [5.698, 4.383, 23.079], [2.199, 3.008, 24.549], [9.075, 9.413, 20.882], [9.205, 4.1, 20.938], [7.798, 0.643, 16.917], [0.446, 6.97, 24.171], [6.44, 0.826, 14.875], [4.203, 7.573, 20.641], [9.196, 0.562, 24.595], [10.121, 1.87, 15.015], [7.45, 5.495, 22.788], [2.195, 4.381, 23.078], [3.949, 2.971, 22.592], [4.907, 2.863, 12.593], [3.75, 1.82, 17.244], [5.692, 9.275, 20.981], [3.377, 6.522, 16.816], [2.065, 2.827, 16.219], [3.198, 2.883, 14.089], [7.214, 3.791, 19.33], [2.224, 0.221, 17.691], [9.754, 3.784, 13.59], [8.684, 7.035, 15.919], [5.699, 3.085, 16.497], [1.717, 4.362, 13.274], [7.362, 5.912, 12.116], [3.823, 4.113, 18.13], [2.213, 5.65, 18.54], [7.697, 3.294, 13.927], [1.958, 6.104, 14.834], [3.707, 1.011, 15.088], [6.902, 1.73, 11.828]]}, "structure_after_r2SCAN": {"cell_angstrom": [10.5, 10.5, 30.0], "elements": "O O O O O Si Si O Si Si Si Si O O O O O O Si O O O Si O Si Si O Si Si O O O O O O Si O O O O Si O O O O Si Si Si O O O Si Si Si O O O O O O O Si O O O Si O O Si Si O O Hf Hf O Hf Hf O Hf O O O O O Hf O O O O Hf O O Hf Hf Hf Hf Hf O Hf O O Hf Hf O O O O O O O O Hf O O Hf O Hf O O O O O Hf O O Hf O O O O O Hf O O O O Hf O Hf O O O Hf O O Gd O O O Gd Ra O Gd Ra O O O O Gd O Gd O Gd", "tags": "1110001010101101001111000100110001011100111010110101001111011100011100002121211222111211111221211111222121112222222222212111111221222111211212221111111111111111111", "positions_angstrom": [[7.379, 0.806, 9.94], [1.137, 8.012, 9.758], [8.673, 7.989, 12.761], [3.056, 2.138, 5.518], [9.836, 2.84, 7.81], [6.588, 8.017, 8.767], [8.912, 6.51, 12.203], [6.633, 6.939, 7.563], [2.731, 8.248, 9.538], [5.746, 5.693, 7.075], [4.654, 3.683, 11.314], [9.728, 3.36, 6.256], [9.285, 9.704, 10.771], [9.916, 10.05, 13.387], [7.892, 8.933, 8.613], [3.807, 9.541, 13.248], [4.562, 0.267, 6.685], [6.863, 2.815, 7.751], [6.071, 6.476, 11.527], [0.459, 3.626, 11.4], [6.776, 8.531, 15.796], [6.419, 7.266, 10.172], [1.737, 2.535, 6.351], [1.404, 1.349, 7.428], [3.181, 6.99, 6.931], [0.565, 6.537, 10.068], [0.522, 5.616, 8.76], [4.098, 9.515, 7.552], [8.768, 9.542, 12.318], [10.013, 9.156, 17.194], [2.936, 9.624, 8.703], [5.341, 8.984, 8.441], [10.031, 4.957, 6.381], [1.118, 1.462, 12.739], [1.696, 6.51, 6.53], [0.196, 2.002, 11.405], [3.507, 8.311, 10.932], [2.878, 7.1, 13.251], [3.284, 7.019, 8.565], [5.412, 4.876, 8.436], [3.325, 9.9, 14.751], [0.597, 1.523, 9.94], [5.045, 5.235, 11.352], [1.871, 3.975, 7.12], [3.061, 3.607, 11.011], [6.883, 3.196, 6.156], [1.845, 4.435, 11.686], [0.466, 0.549, 14.029], [3.531, 8.483, 6.429], [1.683, 10.232, 14.739], [0.426, 2.668, 5.396], [3.858, 8.084, 12.5], [5.512, 3.273, 8.551], [0.095, 1.511, 8.383], [9.614, 6.539, 10.748], [9.752, 5.76, 13.333], [1.663, 5.888, 11.078], [9.218, 1.998, 11.984], [6.562, 4.777, 6.026], [3.571, 8.7, 15.821], [7.364, 10.21, 12.564], [8.45, 10.244, 9.423], [9.449, 0.382, 8.285], [4.343, 6.039, 6.351], [8.344, 2.953, 5.548], [6.869, 10.102, 16.153], [5.503, 2.923, 10.132], [5.392, 7.511, 12.558], [0.892, 5.282, 7.221], [4.426, 1.811, 6.309], [4.299, 2.592, 7.732], [5.72, 2.302, 5.461], [7.838, 1.251, 24.219], [2.65, -0.046, 19.767], [2.586, 0.108, 24.638], [1.397, 8.723, 17.235], [4.338, 1.258, 24.218], [7.579, 0.693, 19.59], [0.661, 7.893, 20.466], [2.583, 5.361, 24.646], [0.835, 2.511, 22.64], [9.586, 7.801, 24.588], [6.324, 6.221, 20.49], [4.527, 0.664, 19.478], [6.105, 9.97, 19.356], [6.09, 0.107, 24.642], [1.055, 7.376, 15.895], [2.148, 1.658, 20.456], [2.676, 8.823, 20.981], [9.226, -0.321, 18.744], [0.966, 3.786, 18.662], [0.833, 5.036, 22.831], [4.333, 6.511, 24.216], [0.428, 2.922, 16.85], [9.586, 9.169, 23.109], [5.137, 7.838, 16.913], [7.94, 7.496, 20.554], [6.339, 6.181, 16.936], [5.13, 4.649, 16.625], [7.718, 8.622, 18.883], [9.583, 5.359, 24.649], [0.835, 1.254, 24.219], [6.087, 9.172, 23.113], [4.741, 8.142, 18.854], [6.085, 5.363, 24.645], [1.507, 7.337, 18.684], [4.138, 4.384, 14.971], [5.636, 10.09, 17.29], [7.838, -0.214, 22.821], [6.085, 2.549, 24.593], [9.586, 2.546, 24.601], [2.585, 9.175, 23.11], [2.582, 7.802, 24.582], [0.835, 7.762, 22.629], [7.836, 6.508, 24.218], [0.835, -0.211, 22.823], [9.585, 3.918, 23.126], [7.845, 2.509, 22.64], [6.082, 7.804, 24.588], [3.139, 5.928, 20.487], [4.336, 7.763, 22.63], [0.471, 4.463, 15.666], [0.459, 2.622, 20.202], [9.64, 6.599, 20.172], [8.902, 3.218, 17.021], [7.735, 2.2, 15.765], [0.723, 9.639, 19.405], [7.84, 7.758, 22.632], [4.334, 5.035, 22.833], [10.108, 1.528, 18.818], [4.339, -0.211, 22.826], [6.086, 3.923, 23.123], [2.587, 2.549, 24.593], [9.444, 9.016, 20.966], [9.586, 3.699, 21.032], [8.121, 0.319, 16.957], [0.834, 6.51, 24.215], [6.707, 0.653, 14.965], [4.598, 7.202, 20.66], [9.584, 0.102, 24.639], [10.324, 1.654, 15.067], [7.837, 5.035, 22.832], [2.583, 3.922, 23.122], [4.337, 2.511, 22.636], [4.99, 2.776, 12.595], [4.083, 1.568, 17.336], [6.075, 8.865, 21.035], [3.74, 6.264, 16.832], [2.315, 2.51, 16.313], [3.303, 2.618, 14.129], [7.487, 3.371, 19.455], [2.576, -0.11, 17.773], [9.964, 3.666, 13.698], [8.945, 6.885, 15.862], [6.092, 2.843, 16.674], [1.935, 4.287, 13.291], [7.447, 5.811, 12.065], [4.192, 3.856, 18.157], [2.531, 5.324, 18.545], [7.897, 3.178, 14.108], [2.313, 5.939, 14.912], [4.016, 0.785, 15.174], [7.015, 1.653, 11.924]]}, "run_times": ["melt and quench of 2 cells with the learned potential PET-MAD, 64 runs (163 atoms): 2,218 to 5,334 s each on 4 vCPUs (AMD EPYC, Intel Xeon).", "r²SCAN relaxation in VASP, 128 runs (163 atoms): 1,166 to 4,806 s each on 16 vCPUs (AMD EPYC, Intel Xeon).", "HSE06 single point in VASP, 4 runs (163 atoms): 1,309 to 2,585 s each on 16 vCPUs (AMD EPYC, Intel Xeon)."]}